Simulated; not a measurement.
{"formula": "Ti7WN8", "space_group": "Fm-3m", "property": "Bader charges", "method": {"name": "r²SCAN, with Bader's analysis of the density", "program": "our DFT code", "known_error": "In our tests on over 100 crystals, our DFT code's and VASP's mean charges of an element differed by 0.01 e in the median, and by about 0.3 e at most, in perchlorates, where our DFT code's match a calculation with all the electrons."}, "notes": ["Sites are numbered by element in the order of the structure's list, and are given only where an element's atoms differ by 0.05 e or more.", "A Bader charge is not an oxidation state: in a salt it's usually smaller, and in an alloy it also counts how the atoms share the space.", "Our own script averages the atoms' charges, and gives any maximum of the density on a bond between two like atoms of a non-metal or metalloid to those atoms.", "Electrons between the atoms, as in an electride, count as an atom's unless the density has a maximum there.", "The values leave out spin–orbit coupling."], "structure": {"cell": {"a": 8.484}, "sites": [["Ti", "4a", 0, 0, 0], ["Ti", "24d", 0, 0.25, 0.25], ["W", "4b", 0.5, 0.5, 0.5], ["N", "8c", 0.25, 0.25, 0.25], ["N", "24e", 0.247, 0, 0]], "relaxed_in": "r²SCAN", "starting_structure": "an ordered model of a disordered alloy, made by putting other elements into a structure from the Materials Project or the Crystallography Open Database and relaxing it with the learned potential PET-OMat"}, "values": {"mean_charges_e": {"Ti": 1.83, "W": 1.77, "N": -1.82}, "charges_of_unlike_sites_e": {"Ti1": 1.88, "Ti2": 1.82}, "mean_basin_volumes_Å3": {"Ti": 7.7, "W": 11.5, "N": 10.9}}, "ground_state": {"method": "r²SCAN", "program": "our DFT code", "energy_above_hull_meV_per_atom": 53, "magnetic_order": "none"}, "run_times": {"this_property": ["Our DFT code, r²SCAN single point with Bader charges (16 atoms, 11×11×11 k-mesh): 40 s on 4 vCPUs (Intel Xeon)."]}}